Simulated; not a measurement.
{"formula": "CrP", "space_group": "Pnma", "property": "surface energy and work function", "of": {"face": "(0 0 1)", "termination": "P, with Cr at 0.77 Å beneath it as cut"}, "method": {"name": "r²SCAN on a slab", "program": "dft", "known_error": "In our r²SCAN tests on four faces of Fe and Ni, work functions were 0.25 to 1.0 eV too low, and Fe's mean surface energy matched measurement; other magnets' are untested."}, "notes": ["The slab was started in the crystal's magnetic order, and no other was tried at the face.", "The surface stress is rough: in our test on one face of a metal, it went from 0.8 to 1.9 N/m with the mesh and the thickness.", "The moments are sizes, for each element's outermost atoms, however deep those lie. Each is within a sphere whose radius is about 0.4 of its atom's shortest bond, so a change in that bond at the face changes the value by that alone.", "The cut breaks 21.4 Cr–P (2.39 to 2.43 Å) and 10.7 Cr–Cr (3.03 Å) bonds per nm², for the two new faces together.", "The slab is bare and stoichiometric. A learned potential (PET-OMat) chose its cut and starting positions, from which r²SCAN relaxed it. A reconstruction may have been missed, and no other thickness was tried.", "The remaining notes are on the crystal's structure and ground state.", "A non-collinear magnetic order, of which none was calculated, may be lower.", "r²SCAN can give a metal moments that are too large, or that the real one lacks, and can choose the wrong order."], "caution": "The crystal's structure or ground state is in some doubt; see the notes after the results.", "structure": {"cell": {"a": 5.367, "b": 3.481, "c": 5.962}, "sites": [["Cr", "4c", 0.0124, 0.25, 0.2078], ["P", "4c", 0.1995, 0.25, 0.5785]], "relaxed_in": "r²SCAN", "starting_structure": "a calculated one from the Materials Project", "slab": {"atoms": 16, "thickness_A": 11.9, "surface_cell": {"a": 3.48, "b": 5.37, "gamma": 90.0}}}, "values": {"surface_energy_J_per_m2": 1.71, "work_function_eV": 5.35, "tensile_surface_stress_averaged_over_directions_N_per_m": -0.5, "outer_atoms_move_out_from_slab_middle_A": {"P": -0.04}, "moment_within_spheres_of_topmost_atoms_μB": {"Cr": 2.46}, "their_moment_within_spheres_in_the_crystal_μB": {"Cr": 2.32}}, "ground_state": {"method": "r²SCAN", "program": "dft", "energy_above_hull_meV_per_atom": 0, "magnetic_order": "antiferromagnetic"}, "notes_on_the_results": {"notes": ["The remaining notes are on the crystal's structure and ground state.", "Learned potentials relaxed some other structures of this formula and put them higher, and DFT didn't calculate them, so one may still be lower."]}, "run_times": {"this_property": ["The learned potential PET-OMat, first guess at the structure, which DFT may not use (8 atoms): 12 s on 4 vCPUs (Intel Xeon).", "The learned potential PET-OMat, screening and relaxations of candidate slabs, 3 runs (at most 96 atoms): from 30 s (1 face) to 2.7 min (13 faces) on 16 vCPUs (AMD EPYC), summing to 3.7 min.", "r²SCAN relaxation in a fixed cell, 3 runs (spin-polarised, cell with vacuum): from 24 s (16 atoms, 77 k-points, 7 steps) to 49 s (16 atoms, 77 k-points, 5 steps) on 16 vCPUs (AMD EPYC), summing to 1.8 min.", "r²SCAN single point, 6 runs (spin-polarised): from 23 s (8 atoms, 2,080 k-points) to 74 s (8 atoms, 1,904 k-points) on 16 vCPUs, summing to 4.7 min.", "Together these used 2.7 vCPU-hours.", "These runs were for 3 cuts of its faces together."]}}